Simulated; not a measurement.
{"formula": "U2Rh3Si5", "space_group": "Ibam", "property": "Bader charges", "method": {"name": "r²SCAN, with Bader's analysis of the density", "program": "our DFT code", "known_error": "In our tests on over 100 crystals, our DFT code's and VASP's mean charges of an element differed by 0.01 e in the median, and by about 0.3 e at most, in perchlorates, where our DFT code's match a calculation with all the electrons."}, "notes": ["Sites are numbered by element in the order of the structure's list, and are given only where an element's atoms differ by 0.05 e or more.", "A Bader charge is not an oxidation state: in a salt it's usually smaller, and in an alloy it also counts how the atoms share the space.", "Our own script averages the atoms' charges, and gives any maximum of the density on a bond between two like atoms of a non-metal or metalloid to those atoms.", "Electrons between the atoms, as in an electride, count as an atom's unless the density has a maximum there.", "The values leave out spin–orbit coupling.", "The remaining notes are on the crystal's structure and ground state.", "A partly filled 5f shell has several states in r²SCAN, and a calculation can end in one that is up to 0.1 eV per atom above the lowest, with another gap and another ranking of the magnetic orders. In our tests, r²SCAN's volumes for metals with moments on uranium ran from 4% too small to 7% too large.", "DFT can miss strong correlation in the 5f bands of uranium, so the real states at the Fermi level may be quite different.", "r²SCAN can give a metal moments that are too large, or that the real one lacks, and can choose the wrong order."], "caution": "The crystal's structure or ground state is in some doubt; see the notes after the results.", "values": {"mean_charges_e": {"U": 1.59, "Rh": -1.22, "Si": 0.1}, "charges_of_unlike_sites_e": {"Rh1": -0.96, "Rh2": -1.35, "Si1": 0.27, "Si2": 0.08, "Si3": 0.03}, "mean_basin_volumes_Å3": {"U": 19.9, "Rh": 18.6, "Si": 14.0}}, "structure": {"cell": {"a": 9.854, "b": 11.637, "c": 5.783}, "sites": [["U", "8j", 0.2286, 0.3678, 0], ["Rh", "4a", 0, 0, 0.25], ["Rh", "8j", 0.1069, 0.6415, 0], ["Si", "4b", 0.5, 0, 0.25], ["Si", "8g", 0, 0.2189, 0.25], ["Si", "8j", 0.1572, 0.1041, 0]], "relaxed_in": "r²SCAN", "starting_structure": "a calculated one from the Materials Project"}, "ground_state": {"method": "r²SCAN", "program": "our DFT code", "energy_above_hull_meV_per_atom": 0, "magnetic_order": "antiferromagnetic"}, "notes_on_the_results": {"notes": ["The remaining notes are on the crystal's structure and ground state.", "The crystal's relaxation began in space group C2/c with 20 atoms in the primitive cell, and ended within 0.03 Å of the higher symmetry of space group Ibam.", "The ground state's moments on uranium are the spins alone, without the orbital moments that spin–orbit coupling brings. The real moments on uranium, and their order, may be quite different, and in many such metals they vanish."]}, "run_times": {"this_property": ["Our DFT code, r²SCAN single point with Bader charges (20 atoms, 288 k-points, spin-polarised): 9.5 min on 16 vCPUs (AMD EPYC)."]}}